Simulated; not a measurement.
{"formula": "Cs2Np2SnSe6", "space_group": "C2/m", "property": "relaxed structure and formation energy", "method": {"name": "r²SCAN+rVV10", "program": "dft", "known_error": "On compounds of Pa to Cm in our tests, with or without rVV10, it missed over 50 measured formation enthalpies by 0.07 to 0.08 eV per atom and 147 volumes by 2.2% on average."}, "notes": ["A learned potential took the relaxation's first steps, and DFT finished it. No distortion of lower symmetry was looked for, except any that an order of spins or orbitals brings, so the crystal may be unstable against one.", "The hull is built from a list of measured and predicted phases of these elements, in the same method. Most of those were relaxed by a learned potential and then loosely by DFT, which in a few left the potential's cell as it was.", "In our tests the cohesive energies of Th to Cm missed by up to 1 eV per atom.", "A label such as Se1 counts that element's sites, in the structure's order.", "The formation energy is relative to bcc Cs, α-Np, grey Sn and trigonal Se.", "Our list of phases has no other structure of this formula, so none was compared.", "A partly filled 5f shell has several states in r²SCAN, and a calculation can end in one that is up to 0.1 eV per atom above the lowest, with another gap and another ranking of the magnetic orders.", "The moments on neptunium are the spins alone, without the orbital moment, which opposes the spin and is usually as large or larger. The real moments on neptunium, and their order, may be quite different, or they may vanish.", "Neptunium has no stable isotope, so this crystal is radioactive.", "r²SCAN+rVV10 can choose the wrong magnetic order, or give one to a crystal that really has none."], "caution": "Some of these results are doubtful; see the notes after them.", "structure": {"cell": {"a": 7.301, "b": 12.658, "c": 8.729, "beta": 105.3}, "sites": [["Cs", "4g", 0, 0.1613, 0], ["Np", "4h", 0, 0.3336, 0.5], ["Sn", "2c", 0, 0, 0.5], ["Se", "4i", 0.2887, 0, 0.3154], ["Se", "8j", 0.2314, 0.173, 0.6838]], "relaxed_in": "r²SCAN+rVV10", "before_relaxation": {"source": "a calculated one from the Alexandria database", "space_group": "C2/m", "cell": {"a": 7.365, "b": 12.828, "c": 8.775, "beta": 105.13}, "sites": [["Cs", "4g", 0, 0.16, 0], ["Np", "4h", 0, 0.334, 0.5], ["Sn", "2c", 0, 0, 0.5], ["Se", "4i", 0.2975, 0, 0.3184], ["Se", "8j", 0.2315, 0.1767, 0.68]]}}, "values": {"formation_energy_eV_per_atom": -1.423, "energy_above_hull_meV_per_atom": 37, "cohesive_energy_eV_per_atom": 4.25, "band_gap_eV": 0.7, "gap_is_direct": false, "least_direct_gap_eV": 0.75, "density_g_per_cm3": 5.69, "volume_Å3_per_atom": 35.37, "magnetic_order": "antiferromagnetic", "kind_of_order_is_decided_in_this_method": true, "net_moment_μB_per_formula_unit": 0.0, "dimensions_of_bonding": 3, "is_polar": false, "nearest_neighbours_Å": {"Np–Se": 2.84, "Sn–Se": 2.96, "Cs–Se": 3.6}, "neighbours": {"Cs": "6 Se (2 at 3.60, 2 at 3.61 and 2 at 3.62 Å)", "Np": "6 Se (2 at 2.84 and 4 at 2.85 Å) [NpSe₆ octahedron, angles 84 to 93°]", "Sn": "6 Se (4 at 2.96 and 2 at 2.97 Å) [SnSe₆ octahedron, angles 85 to 95°]", "Se1": "2 Np at 2.85 Å, 1 Sn at 2.97 Å and 2 Cs at 3.62 Å", "Se2": "2 Np at 2.84 and 2.85 Å, 1 Sn at 2.96 Å and 2 Cs at 3.60 and 3.61 Å"}, "lowest_mixture_of_other_formulas": [{"formula": "Np3Se5", "space_group": "Pnma", "share_of_atoms": 0.364, "formation_energy_eV_per_atom": -1.8, "structure_is_from": "the Materials Project"}, {"formula": "Cs2SnSe3", "space_group": "C2/m", "share_of_atoms": 0.273, "formation_energy_eV_per_atom": -1.111, "structure_is_from": "the Materials Project"}, {"formula": "CsNpSe2", "space_group": "P6_3/mmc", "share_of_atoms": 0.182, "formation_energy_eV_per_atom": -1.803, "structure_is_from": "Alexandria"}, {"formula": "CsSnSe2", "space_group": "Pnma", "share_of_atoms": 0.182, "formation_energy_eV_per_atom": -0.961, "structure_is_from": "Alexandria"}], "energy_above_that_mixture_meV_per_atom": 37}, "notes_on_the_results": {"notes": ["Through its 6 Se, Np shares edges with 3 Np and 3 Sn. Through its 6 Se, Sn shares edges with 6 Np. That count leaves out Cs.", "Relaxing the crystal in its magnetic order failed or led to another order, so its structure is not its own minimum.", "Its gap is called direct or indirect in the zone of the magnetic cell, which is twice as large as the crystal's primitive cell and folds its bands. r²SCAN puts the filled 5f levels of neptunium too high and the empty ones too low, so the real gap may be much wider than r²SCAN's.", "Its bands and formation energy have no values with spin–orbit coupling, since the further runs for that didn't find the crystal's gap again, even without the coupling. In r²SCAN+rVV10 their gaps are 0.64 eV with it and 0.56 eV without it, on their own k-mesh."]}, "run_times": {"relaxation_and_ground_state": ["The learned potential PET-OMat, first guess at the structure, which DFT may not use (11 atoms): 8 s on 4 vCPUs (Intel Xeon).", "r²SCAN+rVV10 single point (11 atoms, 30 k-points, spin-polarised): 1.8 min on 4 vCPUs (Intel Xeon).", "r²SCAN+rVV10 single point, 15 runs (spin-polarised): from 37 s (11 atoms, 120 k-points, light settings) to 9.2 min (22 atoms, 50 k-points) on 16 vCPUs (Intel Xeon), summing to 41 min.", "r²SCAN+rVV10 relaxation, 4 runs (spin-polarised): from 3.6 min (11 atoms, 245 k-points, 2 steps) to 14 min (22 atoms, 30 k-points, 7 steps) on 16 vCPUs (Intel Xeon), summing to 30 min.", "r²SCAN+rVV10 relaxation, 2 runs (22 atoms, spin-polarised): 6.0 min (50 k-points, 5 steps) and 6.5 min (30 k-points, 6 steps) on 32 vCPUs (AMD EPYC).", "r²SCAN+rVV10 single point with band energies, 3 runs (22 atoms, spin-polarised): from 2.9 min (16 k-points, bands at 13 k-points) to 7.3 min (50 k-points, bands at 76 k-points) on 16 vCPUs (Intel Xeon), summing to 15 min.", "r²SCAN+rVV10 single point with band energies, 2 runs (22 atoms, 50 k-points, spin-polarised): 3.6 min (bands at 26 k-points) and 3.7 min (bands at 76 k-points) on 32 vCPUs (AMD EPYC).", "r²SCAN+rVV10+SOC single point with band energies (22 atoms, 16 k-points, bands at 13 k-points): 13 min on 16 vCPUs (Intel Xeon).", "Together these used 37 vCPU-hours."]}}